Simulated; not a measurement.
{"series": "abstraction by a radical, as the face changes (reaction: H(g) + H* → H₂(g); crystal: Ge; cover of the other sites: H; at a surface Ge atom)", "what_changes": "the face", "about": "These values are gathered from the members' own records, and the series may have further members that aren't given here. A pair of members is compared in the methods that have both. The methods disagree on it if two put it in opposite orders, each by more than any stated margin, and it's otherwise too close to tell if one is within that margin. Signs are counted likewise. A percentage is null where the mean size is within the margin. Agreement between methods doesn't show that they're right.", "quantities": [{"quantity": "the largest rise on the whole way from the reactants to the products, any desorption included, in eV", "methods_and_checks": ["Plane-wave PAW DFT on slabs in the DFT code, with no zero-point terms. A learned potential proposed the structures, r²SCAN+rVV10 converged them, and any other method is a single point on those. This sort of step missed our check against measurements. Against 3 measured activation energies for an H atom to take hydrogen from silicon or diamond, with zero-point terms added and the lowest of our mechanisms for each, r²SCAN+rVV10 was off by 0.15 eV on average (131% of their mean size), and too low in each. Most of that error is diamond's, as silicon has almost no barrier. RPBE has no dispersion term, so can put a state that dispersion binds, as it does a large adsorbed molecule, far too high. The methods' agreement is therefore also counted without it. A value “on a cluster” is a hybrid's on the slab, corrected to the named method on a cluster that is cut from it, and so isn't independent of that hybrid's."], "members": [{"member": "(001)-2×1", "note": "No saddle was found.", "r²SCAN+rVV10": 0.0}, {"member": "(110)", "note": "No saddle was found.", "r²SCAN+rVV10": 0.0}, {"member": "(111)", "note": "No saddle was found.", "r²SCAN+rVV10": 0.0}]}, {"quantity": "the reaction energy, in eV", "methods_and_checks": ["Plane-wave PAW DFT on slabs in the DFT code, with no zero-point terms. A learned potential proposed the structures, r²SCAN+rVV10 converged them, and any other method is a single point on those. This sort of step missed our check against measurements. Against 3 measured activation energies for an H atom to take hydrogen from silicon or diamond, with zero-point terms added and the lowest of our mechanisms for each, r²SCAN+rVV10 was off by 0.15 eV on average (131% of their mean size), and too low in each. Most of that error is diamond's, as silicon has almost no barrier. RPBE has no dispersion term, so can put a state that dispersion binds, as it does a large adsorbed molecule, far too high. The methods' agreement is therefore also counted without it. A value “on a cluster” is a hybrid's on the slab, corrected to the named method on a cluster that is cut from it, and so isn't independent of that hybrid's."], "members": [{"member": "(001)-2×1", "r²SCAN+rVV10": -1.49, "CCSD(T) on a cluster": -1.43, "HSE06-D3(BJ)": -1.4, "rev-vdW-DF2": -1.7, "RPBE": -1.62, "ωB97M-V on a cluster": -1.45}, {"member": "(110)", "r²SCAN+rVV10": -1.5, "CCSD(T) on a cluster": -1.43, "HSE06-D3(BJ)": -1.38, "rev-vdW-DF2": -1.71, "RPBE": -1.64, "ωB97M-V on a cluster": -1.44}, {"member": "(111)", "r²SCAN+rVV10": -1.5, "CCSD(T) on a cluster": -1.44, "HSE06-D3(BJ)": -1.39, "rev-vdW-DF2": -1.7, "RPBE": -1.63, "ωB97M-V on a cluster": -1.45}], "agreement": {"margin": 0.03, "all methods but CCSD(T) on a cluster and RPBE and ωB97M-V on a cluster": {"on_each_member's_sign": {"agree": 3, "disagree": 0}, "on_each_pair's_order": {"agree": 0, "disagree": 0, "too_close_to_tell": 3}}, "all methods": {"on_each_member's_sign": {"agree": 3, "disagree": 0}, "on_each_pair's_order": {"agree": 0, "disagree": 0, "too_close_to_tell": 3}}, "HSE06-D3(BJ) against r²SCAN+rVV10": {"on_each_member's_sign": {"agree": 3, "disagree": 0}, "on_each_pair's_order": {"agree": 0, "disagree": 0, "too_close_to_tell": 3}, "mean_difference": 0.107, "mean_absolute_difference_as_percent_of_the_mean_size": 7.1, "mean_absolute_difference_in_changes_between_members_as_percent_of_their_mean_size": null}, "rev-vdW-DF2 against r²SCAN+rVV10": {"on_each_member's_sign": {"agree": 3, "disagree": 0}, "on_each_pair's_order": {"agree": 0, "disagree": 0, "too_close_to_tell": 3}, "mean_difference": -0.207, "mean_absolute_difference_as_percent_of_the_mean_size": 13.8, "mean_absolute_difference_in_changes_between_members_as_percent_of_their_mean_size": null}, "CCSD(T) on a cluster against r²SCAN+rVV10": {"on_each_member's_sign": {"agree": 3, "disagree": 0}, "on_each_pair's_order": {"agree": 0, "disagree": 0, "too_close_to_tell": 3}, "mean_difference": 0.0633, "mean_absolute_difference_as_percent_of_the_mean_size": 4.2, "mean_absolute_difference_in_changes_between_members_as_percent_of_their_mean_size": null}, "RPBE against r²SCAN+rVV10": {"on_each_member's_sign": {"agree": 3, "disagree": 0}, "on_each_pair's_order": {"agree": 0, "disagree": 0, "too_close_to_tell": 3}, "mean_difference": -0.133, "mean_absolute_difference_as_percent_of_the_mean_size": 8.9, "mean_absolute_difference_in_changes_between_members_as_percent_of_their_mean_size": null}, "ωB97M-V on a cluster against r²SCAN+rVV10": {"on_each_member's_sign": {"agree": 3, "disagree": 0}, "on_each_pair's_order": {"agree": 0, "disagree": 0, "too_close_to_tell": 3}, "mean_difference": 0.05, "mean_absolute_difference_as_percent_of_the_mean_size": 3.3, "mean_absolute_difference_in_changes_between_members_as_percent_of_their_mean_size": null}}}]}